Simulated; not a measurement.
{"pair": "Cu–Bi", "atomic_numbers": [29, 83], "series": ["Short-range repulsion between Cu and another atom", "Short-range repulsion between Bi and another atom"], "about": "The energy of two neutral atoms as they're pushed together, over that of the separate atoms in the same method. It sets how an ion scatters and slows in plasma etching, sputtering and implantation. Each value is that of the lowest electronic state found with the nuclei at rest. A real collision can be too fast to stay in that state, and can eject electrons, and in a solid the neighbours change the last few eV.", "method": "All-electron calculations in PySCF, spin-unrestricted, with scalar relativity (spin-free X2C), Gaussian nuclei, density fitting and no spin–orbit coupling. The basis is Dyall's uncontracted all-electron triple-zeta one, to which we added even-tempered diffuse functions, and d and f functions in its gaps. It has no counterpoise correction. Of the functionals, r²SCAN is the main one, and only ωB97M-V has a term for dispersion.", "search": "At each distance r²SCAN searched the spins and the numbers of filled σ, π, δ and φ orbitals, in the like double-zeta basis, with real orbitals and the symmetry C2v. It moved one electron at a time, tried the neighbouring distances' configurations and orbitals, and tried opposite spins on the two atoms. The other methods ranked up to twelve of its configurations within 2 eV of its lowest, in that basis. Its own lowest few and each of theirs were then run in the triple-zeta basis, where each method gives its lowest. They all start from r²SCAN's orbitals, so they can miss a state that it puts higher or lacks, as where Hartree–Fock would part the two spins further, or slide into another of the same symmetry. No solution's stability was tested, so one may be a saddle point, and too high. For each free atom, up to eight within 2 eV were run in every method. A d-block atom was also run from every high-spin filling of its s and d orbitals, and of their hybrids. Under about 100 eV, Hartree–Fock then made a like search of its own for the pair, and gives the lower of its two results. MP2 and CCSD(T) weren't run on that search's states.", "correlated_methods": "CCSD(T) is unrestricted MP2 in the triple-zeta basis, plus the difference between CCSD(T) and MP2 in the double-zeta one, without its highest empty orbitals. For the pair it's the lowest over the configurations that are lowest in r²SCAN, ωB97M-V or MP2. A run with an amplitude over 0.6 has broken down, and isn't counted, for the pair or for an atom. CCSD(T) also needs the same Hartree–Fock determinant in both bases. So under 100 eV it isn't given where a jump in the difference between their MP2 correlation energies suggests otherwise, as at about 0.2% of points. MP2 and CCSD(T) correlate the outer 26 of the 112 electrons, and are given only at distances where a gap still lies between those and the rest. In MP2 tests of four heavy pairs that freeze shallow shells, that raised the repulsion by up to 4% at 20 to 110 eV, and by up to 16% at a few eV.", "formulas": "ZBL, Kr–C and Molière aren't calculations of this pair. They're the general screened Coulomb formulas that simulators of sputtering and implantation use, with the last two on Firsov's screening length, as in SDTrimSP's manual (Mutzke et al., report IPP 2019-02).", "numerical_checks": "A sample of 89 pairs was searched again, about twice as widely. Atoms with open d shells are the hardest to search, and there is one such atom in 39 of those pairs, and two in 14. Of the sample's 1845 distances, the second search was over 0.05 eV lower at 5 (at worst by 0.08 eV, for Mg–La at 2.2 Å, or 4% of its energy of 2.11 eV), and the first at 4 (at worst by 0.12 eV, for Br–Zr at 2 Å, or 7.1% of its energy of -1.67 eV). At 24 test geometries of 12 pairs, a much finer grid, exact integrals on the same density, and dropping fewer nearly dependent functions each moved r²SCAN's repulsion by at most 0.004 eV, and at most 0.7%.", "lab_check": "This sort of pair hasn't been checked against measurements, which we have only for pairs of noble gases. Pairs of noble gases missed our check against 26 curves of 14 pairs, which were fitted to the scattering of fast beams between 1954 and 1974, and mostly come from one review (Leonas, Sov. Phys. Usp. 15, 266 (1973)). At the middles of those curves, from 0.4 to 78 eV, r²SCAN's closest approach is off by a mean 5.4% (the mark was 5%, the signed mean is +3.7% and the worst 13%), CCSD(T)'s by 5.4% and the ZBL formula's by 9.7%. In its changes between pairs, of a mean 0.61 Å, r²SCAN is off by 21% (the mark was a third), with the right sign in 219 of the 222 over 0.1 Å.", "doubts": ["All the methods lack spin–orbit coupling, which is strong in Bi. In rough tests of six pairs with W, Pt, Pb or Bi (smeared r²SCAN without spin, in the double-zeta basis), it raised the repulsion by 8 to 48% at 2 to 5 eV, and moved it by up to 5% near 35 eV, and by at most 0.6% over 200 eV. So the last few eV are probably too low, and the free atom's spin needn't be the real one's."], "free_atoms_in_r²SCAN": {"Cu": {"spin": 1, "highest_filled_level_eV": -4.91}, "Bi": {"spin": 3, "highest_filled_level_eV": -5.56}}, "energies_eV": [{"distance_Å": 0.35, "r²SCAN": 8424.8, "LDA": 8405.3, "PBE0": 8419.2, "ωB97M-V": 8423.8, "Hartree–Fock": 8428.9, "ZBL": 9182.5, "Kr–C": 8281.7, "Molière": 9408.7}, {"distance_Å": 0.4, "r²SCAN": 5793.9, "LDA": 5778.1, "PBE0": 5790.0, "ωB97M-V": 5793.8, "Hartree–Fock": 5798.2, "ZBL": 6329.8, "Kr–C": 5657.3, "Molière": 6722.7}, {"distance_Å": 0.45, "r²SCAN": 4105.8, "LDA": 4092.0, "PBE0": 4102.4, "ωB97M-V": 4105.5, "Hartree–Fock": 4109.9, "ZBL": 4486.7, "Kr–C": 3968.9, "Molière": 4905.5}, {"distance_Å": 0.5, "r²SCAN": 2947.3, "LDA": 2935.5, "PBE0": 2944.6, "ωB97M-V": 2947.4, "Hartree–Fock": 2951.6, "ZBL": 3252.9, "Kr–C": 2846.5, "Molière": 3635.2}, {"distance_Å": 0.6, "r²SCAN": 1555.5, "LDA": 1547.6, "PBE0": 1553.8, "ωB97M-V": 1555.9, "Hartree–Fock": 1557.6, "ZBL": 1802.1, "Kr–C": 1543.2, "Molière": 2062.9}, {"distance_Å": 0.7, "r²SCAN": 873.0, "LDA": 867.4, "PBE0": 872.1, "ωB97M-V": 873.5, "Hartree–Fock": 875.1, "ZBL": 1052.3, "Kr–C": 882.3, "Molière": 1207.0}, {"distance_Å": 0.8, "r²SCAN": 519.7, "LDA": 515.3, "PBE0": 519.3, "ωB97M-V": 520.4, "Hartree–Fock": 522.6, "MP2": 520.8, "CCSD(T)": 520.6, "ZBL": 639.1, "Kr–C": 524.1, "Molière": 721.5}, {"distance_Å": 0.9, "r²SCAN": 321.7, "LDA": 317.8, "PBE0": 321.7, "ωB97M-V": 322.5, "Hartree–Fock": 325.7, "MP2": 322.9, "CCSD(T)": 323.0, "ZBL": 400.4, "Kr–C": 320.1, "Molière": 438.2}, {"distance_Å": 1.0, "r²SCAN": 201.5, "LDA": 198.1, "PBE0": 201.7, "ωB97M-V": 202.4, "Hartree–Fock": 206.6, "MP2": 201.8, "CCSD(T)": 202.5, "ZBL": 257.4, "Kr–C": 199.5, "Molière": 269.5}, {"distance_Å": 1.1, "r²SCAN": 125.9, "LDA": 123.3, "PBE0": 126.2, "ωB97M-V": 126.7, "Hartree–Fock": 129.5, "MP2": 126.0, "CCSD(T)": 126.5, "ZBL": 169.3, "Kr–C": 126.3, "Molière": 167.4}, {"distance_Å": 1.2, "r²SCAN": 78.96, "LDA": 76.86, "PBE0": 79.31, "ωB97M-V": 79.72, "Hartree–Fock": 82.07, "MP2": 78.88, "CCSD(T)": 79.3, "ZBL": 113.6, "Kr–C": 80.86, "Molière": 104.9}, {"distance_Å": 1.3, "r²SCAN": 49.92, "LDA": 48.1, "PBE0": 50.29, "ωB97M-V": 50.59, "Hartree–Fock": 52.77, "MP2": 49.83, "CCSD(T)": 50.17, "ZBL": 77.69, "Kr–C": 52.25, "Molière": 66.17}, {"distance_Å": 1.4, "r²SCAN": 31.21, "LDA": 29.55, "PBE0": 31.67, "ωB97M-V": 31.97, "Hartree–Fock": 34.4, "MP2": 31.17, "CCSD(T)": 31.53, "ZBL": 54.01, "Kr–C": 34.02, "Molière": 41.99}, {"distance_Å": 1.5, "r²SCAN": 19.18, "LDA": 17.69, "PBE0": 19.66, "ωB97M-V": 19.89, "Hartree–Fock": 22.46, "MP2": 19.17, "CCSD(T)": 19.53, "ZBL": 38.13, "Kr–C": 22.28, "Molière": 26.78}, {"distance_Å": 1.6, "r²SCAN": 11.41, "LDA": 10.06, "PBE0": 11.88, "ωB97M-V": 12.05, "Hartree–Fock": 14.64, "MP2": 11.43, "CCSD(T)": 11.78, "ZBL": 27.29, "Kr–C": 14.66, "Molière": 17.16}, {"distance_Å": 1.8, "r²SCAN": 3.092, "LDA": 1.961, "PBE0": 3.53, "ωB97M-V": 3.6, "Hartree–Fock": 6.111, "MP2": 3.21, "CCSD(T)": 3.478, "ZBL": 14.49, "Kr–C": 6.43, "Molière": 7.123}, {"distance_Å": 2.0, "r²SCAN": -0.356, "LDA": -1.32, "PBE0": 0.023, "ωB97M-V": 0.032, "Hartree–Fock": 2.348, "MP2": -0.144, "CCSD(T)": 0.024, "ZBL": 8.0, "Kr–C": 2.857, "Molière": 2.994}, {"distance_Å": 2.2, "r²SCAN": -1.664, "LDA": -2.497, "PBE0": -1.351, "ωB97M-V": -1.378, "Hartree–Fock": 0.696, "MP2": -1.381, "CCSD(T)": -1.309, "ZBL": 4.551, "Kr–C": 1.282, "Molière": 1.271}], "closest_approach": {"about": "The turning point of a head-on collision with that energy in the centre-of-mass frame, by interpolating each method's energies.", "values": [{"energy_eV": 1, "distance_Å": {"r²SCAN": 1.898, "LDA": 1.842, "PBE0": 1.923, "ωB97M-V": 1.925, "Hartree–Fock": 2.145, "MP2": 1.908, "CCSD(T)": 1.922, "ZBL": 2.775, "Kr–C": 2.263, "Molière": 2.256}, "formulas'_errors_in_%_of_r²SCAN's_distance": {"ZBL": 46.2, "Kr–C": 19.2, "Molière": 18.9}, "of_the_methods_but_Hartree–Fock": {"spread_in_%_of_r²SCAN's_distance": 4.4, "against_ZBL": "all stop the atoms closer together"}}, {"energy_eV": 3, "distance_Å": {"r²SCAN": 1.804, "LDA": 1.761, "PBE0": 1.821, "ωB97M-V": 1.824, "Hartree–Fock": 1.952, "MP2": 1.808, "CCSD(T)": 1.819, "ZBL": 2.353, "Kr–C": 1.988, "Molière": 2.0}, "formulas'_errors_in_%_of_r²SCAN's_distance": {"ZBL": 30.5, "Kr–C": 10.2, "Molière": 10.9}, "of_the_methods_but_Hartree–Fock": {"spread_in_%_of_r²SCAN's_distance": 3.5, "against_ZBL": "all stop the atoms closer together"}}, {"energy_eV": 10, "distance_Å": {"r²SCAN": 1.624, "LDA": 1.601, "PBE0": 1.632, "ωB97M-V": 1.635, "Hartree–Fock": 1.688, "MP2": 1.624, "CCSD(T)": 1.63, "ZBL": 1.924, "Kr–C": 1.692, "Molière": 1.722}, "formulas'_errors_in_%_of_r²SCAN's_distance": {"ZBL": 18.5, "Kr–C": 4.2, "Molière": 6.1}, "of_the_methods_but_Hartree–Fock": {"spread_in_%_of_r²SCAN's_distance": 2.1, "against_ZBL": "all stop the atoms closer together"}}, {"energy_eV": 30, "distance_Å": {"r²SCAN": 1.408, "LDA": 1.397, "PBE0": 1.412, "ωB97M-V": 1.414, "Hartree–Fock": 1.432, "MP2": 1.408, "CCSD(T)": 1.411, "ZBL": 1.571, "Kr–C": 1.43, "Molière": 1.475}, "formulas'_errors_in_%_of_r²SCAN's_distance": {"ZBL": 11.6, "Kr–C": 1.5, "Molière": 4.7}, "of_the_methods_but_Hartree–Fock": {"spread_in_%_of_r²SCAN's_distance": 1.2, "against_ZBL": "all stop the atoms closer together"}}, {"energy_eV": 100, "distance_Å": {"r²SCAN": 1.149, "LDA": 1.144, "PBE0": 1.15, "ωB97M-V": 1.151, "Hartree–Fock": 1.156, "MP2": 1.149, "CCSD(T)": 1.15, "ZBL": 1.233, "Kr–C": 1.152, "Molière": 1.21}, "formulas'_errors_in_%_of_r²SCAN's_distance": {"ZBL": 7.3, "Kr–C": 0.2, "Molière": 5.3}, "of_the_methods_but_Hartree–Fock": {"spread_in_%_of_r²SCAN's_distance": 0.6, "against_ZBL": "all stop the atoms closer together"}}, {"energy_eV": 300, "distance_Å": {"r²SCAN": 0.915, "LDA": 0.912, "PBE0": 0.915, "ωB97M-V": 0.915, "Hartree–Fock": 0.918, "MP2": 0.916, "CCSD(T)": 0.916, "ZBL": 0.965, "Kr–C": 0.913, "Molière": 0.978}, "formulas'_errors_in_%_of_r²SCAN's_distance": {"ZBL": 5.5, "Kr–C": -0.1, "Molière": 6.9}, "of_the_methods_but_Hartree–Fock": {"spread_in_%_of_r²SCAN's_distance": 0.4, "against_ZBL": "all stop the atoms closer together"}}, {"energy_eV": 1000, "distance_Å": {"r²SCAN": 0.675, "LDA": 0.674, "PBE0": 0.675, "ωB97M-V": 0.676, "Hartree–Fock": 0.676, "ZBL": 0.71, "Kr–C": 0.677, "Molière": 0.736}, "formulas'_errors_in_%_of_r²SCAN's_distance": {"ZBL": 5.1, "Kr–C": 0.2, "Molière": 9.0}, "of_the_methods_but_Hartree–Fock": {"spread_in_%_of_r²SCAN's_distance": 0.2, "against_ZBL": "all stop the atoms closer together"}}, {"energy_eV": 3000, "distance_Å": {"r²SCAN": 0.4973, "LDA": 0.4967, "PBE0": 0.4972, "ωB97M-V": 0.4973, "Hartree–Fock": 0.4975, "ZBL": 0.513, "Kr–C": 0.4919, "Molière": 0.533}, "formulas'_errors_in_%_of_r²SCAN's_distance": {"ZBL": 3.2, "Kr–C": -1.1, "Molière": 7.2}, "of_the_methods_but_Hartree–Fock": {"spread_in_%_of_r²SCAN's_distance": 0.1, "against_ZBL": "all stop the atoms closer together"}}]}, "momentum_transfer_cross_section": {"about": "The classical scattering integral of 1 − cos θ over the impact area, at that energy in the centre-of-mass frame, by our own quadrature. A calculated curve counts only where it's positive, so the pair's attraction is left out. The nuclear stopping is the energy that the moving atom loses to one at rest, integrated over the impact area, and so is that area times half its loss in a head-on collision. It's for the elements' mean masses, and leaves out electronic stopping.", "values": [{"energy_eV": 100, "area_Å²": {"r²SCAN": 4.74, "LDA": 4.7, "PBE0": 4.75, "ωB97M-V": 4.75, "MP2": 4.73, "CCSD(T)": 4.74, "ZBL": 5.51, "Kr–C": 4.75, "Molière": 5.17}, "formulas'_errors_in_%_of_r²SCAN's_area": {"ZBL": 16.4, "Kr–C": 0.2, "Molière": 9.2}, "nuclear_stopping": {"Cu on Bi": {"energy_in_the_laboratory_eV": 130, "eV_Å²": {"r²SCAN": 221.0, "ZBL": 257.0}}, "Bi on Cu": {"energy_in_the_laboratory_eV": 429, "eV_Å²": {"r²SCAN": 727.0, "ZBL": 846.0}}}}, {"energy_eV": 300, "area_Å²": {"r²SCAN": 3.09, "LDA": 3.07, "PBE0": 3.09, "ωB97M-V": 3.1, "MP2": 3.09, "CCSD(T)": 3.1, "ZBL": 3.44, "Kr–C": 3.07, "Molière": 3.47}, "formulas'_errors_in_%_of_r²SCAN's_area": {"ZBL": 11.3, "Kr–C": -0.8, "Molière": 12.1}, "nuclear_stopping": {"Cu on Bi": {"energy_in_the_laboratory_eV": 391, "eV_Å²": {"r²SCAN": 433.0, "ZBL": 482.0}}, "Bi on Cu": {"energy_in_the_laboratory_eV": 1287, "eV_Å²": {"r²SCAN": 1420.0, "ZBL": 1580.0}}}}, {"energy_eV": 1000, "area_Å²": {"r²SCAN": 1.74, "LDA": 1.74, "PBE0": 1.74, "ωB97M-V": 1.74, "ZBL": 1.93, "Kr–C": 1.75, "Molière": 2.05}, "formulas'_errors_in_%_of_r²SCAN's_area": {"ZBL": 10.4, "Kr–C": 0.2, "Molière": 17.4}, "nuclear_stopping": {"Cu on Bi": {"energy_in_the_laboratory_eV": 1304, "eV_Å²": {"r²SCAN": 813.0, "ZBL": 898.0}}, "Bi on Cu": {"energy_in_the_laboratory_eV": 4289, "eV_Å²": {"r²SCAN": 2680.0, "ZBL": 2950.0}}}}, {"energy_eV": 3000, "area_Å²": {"r²SCAN": 0.967, "LDA": 0.964, "PBE0": 0.966, "ωB97M-V": 0.967, "ZBL": 1.05, "Kr–C": 0.958, "Molière": 1.14}, "formulas'_errors_in_%_of_r²SCAN's_area": {"ZBL": 8.2, "Kr–C": -0.9, "Molière": 17.5}, "nuclear_stopping": {"Cu on Bi": {"energy_in_the_laboratory_eV": 3912, "eV_Å²": {"r²SCAN": 1350.0, "ZBL": 1460.0}}, "Bi on Cu": {"energy_in_the_laboratory_eV": 12866, "eV_Å²": {"r²SCAN": 4450.0, "ZBL": 4810.0}}}}]}, "electronic_states": {"about": "In r²SCAN. The screening is the energy as a share of the bare nuclei's repulsion. The spin is the excess of electrons with one spin over those with the other, or 2S. Where S² is well over S(S + 1), the determinant mixes several spin states, and its spin needn't be the true ground state's. Other methods' spins are given where their lowest configuration's differs. A dipole is positive if the second atom's end is. The next configuration's energy is over the lowest's, and is given only where one that was run lies within 1 eV. It has to differ in its numbers of σ, π, δ or φ electrons, or of doubly filled orbitals.", "values": [{"distance_Å": 0.35, "screening": 0.0851, "electrons": "40 σ, 46 π, 20 δ, 6 φ", "spin": 2, "S²": 3.03, "highest_filled_level_eV": -3.89, "dipole_D": -1.05, "spin_in_other_methods": {"LDA": 4, "PBE0": 4, "ωB97M-V": 4, "Hartree–Fock": 4}, "next_configuration_eV": 0.7, "starts_tried": 24}, {"distance_Å": 0.4, "screening": 0.0669, "electrons": "40 σ, 46 π, 20 δ, 6 φ", "spin": 2, "S²": 3.02, "highest_filled_level_eV": -2.91, "dipole_D": -2.01, "next_configuration_eV": 0.24, "starts_tried": 18}, {"distance_Å": 0.45, "screening": 0.0533, "electrons": "40 σ, 48 π, 20 δ, 4 φ", "spin": 0, "S²": 0.0, "highest_filled_level_eV": -4.88, "dipole_D": -5.09, "starts_tried": 13}, {"distance_Å": 0.5, "screening": 0.0425, "electrons": "40 σ, 48 π, 20 δ, 4 φ", "spin": 0, "S²": 0.0, "highest_filled_level_eV": -4.9, "dipole_D": -4.79, "starts_tried": 10}, {"distance_Å": 0.6, "screening": 0.0269, "electrons": "40 σ, 48 π, 20 δ, 4 φ", "spin": 0, "S²": 0.0, "highest_filled_level_eV": -5.4, "dipole_D": -3.38, "starts_tried": 5}, {"distance_Å": 0.7, "screening": 0.0176, "electrons": "40 σ, 48 π, 20 δ, 4 φ", "spin": 0, "S²": 0.0, "highest_filled_level_eV": -6.22, "dipole_D": -2.04, "starts_tried": 5}, {"distance_Å": 0.8, "screening": 0.012, "electrons": "40 σ, 48 π, 20 δ, 4 φ", "spin": 0, "S²": 0.0, "highest_filled_level_eV": -7.07, "dipole_D": -0.37, "starts_tried": 5}, {"distance_Å": 0.9, "screening": 0.00835, "electrons": "40 σ, 48 π, 20 δ, 4 φ", "spin": 0, "S²": 0.0, "highest_filled_level_eV": -6.98, "dipole_D": 0.37, "starts_tried": 6}, {"distance_Å": 1.0, "screening": 0.00581, "electrons": "40 σ, 48 π, 20 δ, 4 φ", "spin": 0, "S²": 0.0, "highest_filled_level_eV": -5.96, "dipole_D": -1.05, "next_configuration_eV": 0.73, "starts_tried": 9}, {"distance_Å": 1.1, "screening": 0.004, "electrons": "41 σ, 47 π, 20 δ, 4 φ", "spin": 2, "S²": 2.01, "highest_filled_level_eV": -5.59, "dipole_D": 0.29, "spin_in_other_methods": {"LDA": 0, "ωB97M-V": 0}, "next_configuration_eV": 0.18, "starts_tried": 11}, {"distance_Å": 1.2, "screening": 0.00273, "electrons": "41 σ, 47 π, 20 δ, 4 φ", "spin": 2, "S²": 2.01, "highest_filled_level_eV": -5.21, "dipole_D": 0.39, "next_configuration_eV": 0.68, "starts_tried": 11}, {"distance_Å": 1.3, "screening": 0.00187, "electrons": "41 σ, 47 π, 20 δ, 4 φ", "spin": 2, "S²": 2.01, "highest_filled_level_eV": -4.9, "dipole_D": 0.18, "next_configuration_eV": 0.06, "starts_tried": 11}, {"distance_Å": 1.4, "screening": 0.00126, "electrons": "42 σ, 46 π, 20 δ, 4 φ", "spin": 2, "S²": 2.01, "highest_filled_level_eV": -5.22, "dipole_D": 0.18, "next_configuration_eV": 0.52, "starts_tried": 10}, {"distance_Å": 1.5, "screening": 0.00083, "electrons": "42 σ, 46 π, 20 δ, 4 φ", "spin": 2, "S²": 2.01, "highest_filled_level_eV": -5.46, "dipole_D": -0.24, "next_configuration_eV": 0.97, "starts_tried": 10}, {"distance_Å": 1.6, "screening": 0.000527, "electrons": "42 σ, 46 π, 20 δ, 4 φ", "spin": 2, "S²": 2.01, "highest_filled_level_eV": -5.5, "dipole_D": -0.58, "starts_tried": 12}, {"distance_Å": 1.8, "screening": 0.000161, "electrons": "42 σ, 46 π, 20 δ, 4 φ", "spin": 2, "S²": 2.01, "highest_filled_level_eV": -5.25, "dipole_D": -1.03, "starts_tried": 17}, {"distance_Å": 2.0, "screening": -2.06e-05, "electrons": "42 σ, 46 π, 20 δ, 4 φ", "spin": 2, "S²": 2.01, "highest_filled_level_eV": -5.11, "dipole_D": -1.25, "starts_tried": 17}, {"distance_Å": 2.2, "screening": -0.000106, "electrons": "42 σ, 46 π, 20 δ, 4 φ", "spin": 2, "S²": 2.01, "highest_filled_level_eV": -5.05, "dipole_D": -1.33, "starts_tried": 17}]}, "convergence_with_the_basis": [{"distance_Å": 0.5, "r²SCAN_eV": {"double_zeta": 2999.1, "triple_zeta": 2947.3, "quadruple_zeta": 2942.4}, "triple_over_quadruple_in_%": 0.2}, {"distance_Å": 0.9, "r²SCAN_eV": {"double_zeta": 327.9, "triple_zeta": 321.7, "quadruple_zeta": 320.6}, "triple_over_quadruple_in_%": 0.3}, {"distance_Å": 1.4, "r²SCAN_eV": {"double_zeta": 31.73, "triple_zeta": 31.21, "quadruple_zeta": 31.11}, "triple_over_quadruple_in_%": 0.3}, {"distance_Å": 1.8, "r²SCAN_eV": {"double_zeta": 3.237, "triple_zeta": 3.092, "quadruple_zeta": 3.049}, "triple_over_quadruple_in_%": 1.4}], "against_VASP": {"about": "How close VASP's PAW files can come. These are other runs than those above: r²SCAN without spin and with Fermi smearing of 0.3 eV, for the pair and its atoms, so that both codes treat spin and occupations alike. The values are free energies. VASP had its PBE-made files, a cubic box of 11 Å and the stated cutoff. Its error is against PySCF with all electrons, and includes those of its frozen cores, its overlapping spheres, its cutoff and its box, and that of PySCF's basis. The box's reached 3.5% in tests with Cs, at 3 eV. VASP's error is given as a percentage only where the all-electron repulsion is over 3 eV. A null is a run that didn't converge or finish, as VASP's may not where its spheres overlap far.", "values": [{"distance_Å": 1.0, "all_electrons_eV": 200.7, "VASP_eV": {"Cu and Bi at 400 eV": 15.36, "Cu_pv and Bi_d at 400 eV": 89.28, "Cu_sv_GW and Bi_sv_GW at 900 eV": 220.7}, "error_in_%": {"Cu and Bi at 400 eV": -92.3, "Cu_pv and Bi_d at 400 eV": -55.5, "Cu_sv_GW and Bi_sv_GW at 900 eV": 10.0}}, {"distance_Å": 1.1, "all_electrons_eV": 124.9, "VASP_eV": {"Cu and Bi at 400 eV": 7.672, "Cu_pv and Bi_d at 400 eV": 57.97, "Cu_sv_GW and Bi_sv_GW at 900 eV": 133.2}, "error_in_%": {"Cu and Bi at 400 eV": -93.9, "Cu_pv and Bi_d at 400 eV": -53.6, "Cu_sv_GW and Bi_sv_GW at 900 eV": 6.6}}, {"distance_Å": 1.2, "all_electrons_eV": 78.12, "VASP_eV": {"Cu and Bi at 400 eV": 6.058, "Cu_pv and Bi_d at 400 eV": 42.53, "Cu_sv_GW and Bi_sv_GW at 900 eV": 82.47}, "error_in_%": {"Cu and Bi at 400 eV": -92.2, "Cu_pv and Bi_d at 400 eV": -45.5, "Cu_sv_GW and Bi_sv_GW at 900 eV": 5.6}}, {"distance_Å": 1.3, "all_electrons_eV": 49.01, "VASP_eV": {"Cu and Bi at 400 eV": 6.724, "Cu_pv and Bi_d at 400 eV": 32.88, "Cu_sv_GW and Bi_sv_GW at 900 eV": 51.34}, "error_in_%": {"Cu and Bi at 400 eV": -86.3, "Cu_pv and Bi_d at 400 eV": -32.9, "Cu_sv_GW and Bi_sv_GW at 900 eV": 4.7}}, {"distance_Å": 1.4, "all_electrons_eV": 30.52, "VASP_eV": {"Cu and Bi at 400 eV": 7.398, "Cu_pv and Bi_d at 400 eV": 24.71, "Cu_sv_GW and Bi_sv_GW at 900 eV": 31.64}, "error_in_%": {"Cu and Bi at 400 eV": -75.8, "Cu_pv and Bi_d at 400 eV": -19.0, "Cu_sv_GW and Bi_sv_GW at 900 eV": 3.7}}, {"distance_Å": 1.5, "all_electrons_eV": 18.56, "VASP_eV": {"Cu and Bi at 400 eV": 7.065, "Cu_pv and Bi_d at 400 eV": 17.27, "Cu_sv_GW and Bi_sv_GW at 900 eV": 19.08}, "error_in_%": {"Cu and Bi at 400 eV": -61.9, "Cu_pv and Bi_d at 400 eV": -7.0, "Cu_sv_GW and Bi_sv_GW at 900 eV": 2.8}}, {"distance_Å": 1.6, "all_electrons_eV": 10.79, "VASP_eV": {"Cu and Bi at 400 eV": 5.677, "Cu_pv and Bi_d at 400 eV": 10.9, "Cu_sv_GW and Bi_sv_GW at 900 eV": 11.04}, "error_in_%": {"Cu and Bi at 400 eV": -47.4, "Cu_pv and Bi_d at 400 eV": 1.0, "Cu_sv_GW and Bi_sv_GW at 900 eV": 2.3}}, {"distance_Å": 1.8, "all_electrons_eV": 2.471, "VASP_eV": {"Cu and Bi at 400 eV": 1.836, "Cu_pv and Bi_d at 400 eV": 2.642, "Cu_sv_GW and Bi_sv_GW at 900 eV": 2.516}}, {"distance_Å": 2.0, "all_electrons_eV": -0.959, "VASP_eV": {"Cu and Bi at 400 eV": -0.982, "Cu_pv and Bi_d at 400 eV": -0.917, "Cu_sv_GW and Bi_sv_GW at 900 eV": -0.96}}, {"distance_Å": 2.2, "all_electrons_eV": -2.231, "VASP_eV": {"Cu and Bi at 400 eV": -2.228, "Cu_pv and Bi_d at 400 eV": -2.22, "Cu_sv_GW and Bi_sv_GW at 900 eV": -2.239}}, {"distance_Å": 2.4, "all_electrons_eV": -2.538, "VASP_eV": {"Cu and Bi at 400 eV": -2.526, "Cu_pv and Bi_d at 400 eV": -2.532, "Cu_sv_GW and Bi_sv_GW at 900 eV": -2.542}}]}, "run_times": ["a free atom's levels in PySCF, in r²SCAN and then Hartree–Fock, to choose its frozen core, 2 runs (1 atoms): 3 to 11 s each on 16 vCPUs (AMD EPYC, Intel Xeon).", "all-electron runs of a free atom in PySCF: a search of its configurations in r²SCAN, and then LDA, PBE0, ωB97M-V, Hartree–Fock, MP2 and CCSD(T), 2 runs (1 atoms): 24 to 89 s each on 16 vCPUs (AMD EPYC).", "all-electron runs of the pair at each distance in PySCF: a search of its configurations in r²SCAN, and then LDA, PBE0, ωB97M-V, Hartree–Fock, MP2 and CCSD(T) (2 atoms): 3,322 s on 32 vCPUs (AMD EPYC).", "a search of the pair's configurations, in all-electron Hartree–Fock in PySCF (2 atoms): 2,678 s on 32 vCPUs (AMD EPYC).", "all-electron runs of a free atom in PySCF, from each high-spin filling of its s and d orbitals: r²SCAN, LDA, PBE0, ωB97M-V, Hartree–Fock, MP2 and CCSD(T) (1 atoms): 27 s on 16 vCPUs (AMD EPYC).", "all-electron r²SCAN single points without spin in PySCF, of the pair and its atoms (2 atoms): 278 s on 16 vCPUs (AMD EPYC)."]}